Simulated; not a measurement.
{"formula": "Zr4Fe2N", "space_group": "Fd-3m", "property": "phonon spectrum", "method": {"name": "harmonic phonons by finite displacements in r²SCAN", "program": "The DFT code for the forces and phonopy 4.13 for the interpolation, with our own scripts for the force constants and sums", "known_error": "In our tests on crystals that r²SCAN makes magnetic metals, the highest optical frequency at Γ, without any longitudinal shift, was typically 4% from the measured one and at worst 19% (12 crystals), but it gave a stable ferromagnet (hcp Co) a large imaginary mode in two programs."}, "notes": ["The force constants are from frozen waves at 5 distinct wavevectors, on a superlattice that is at least 17 Å across.", "The k-mesh stands for a supercell 42 Å across, and not the 48 or more that we aim at in a metal, to keep within our limits on one calculation's memory and time.", "Its magnetic state has less symmetry than its space group, as has any distortion that comes with it, which can split modes, and where it makes two kinds of one named point, the softer is listed.", "The electrons are smeared by 0.15 eV, which weakens any anomaly that comes from the Fermi surface.", "The sums over the modes are given whether or not the crystal survives to each temperature, and leave out anharmonicity, thermal expansion, the electrons' part and the spins' part.", "The k-points can move a metal's low modes far: in our tests a denser mesh raised one by half in one metal, and made a large imaginary one real in another.", "An instability that the Fermi surface causes between the calculated wavevectors could be missed, as could a weak one to a uniform strain.", "The Debye temperature is that of a Debye spectrum with the same mean frequency, and can lie far from the usual one, which rests on the sound waves.", "The dispersion's lines are in the reciprocal axes of the conventional cell, and run from Γ up to the wave that doubles the primitive cell. A point with * is interpolated, which is least sure for the lowest branches, and can make a real mode imaginary. The moments make some equivalent directions unlike. Each line is only one of those, and its indices don't say which.", "The remaining notes are on the crystal's structure and ground state.", "r²SCAN can give a metal moments that are too large, or that the real one lacks, and can choose the wrong order."], "caution": "The crystal's structure or ground state is in some doubt; see the notes after the results.", "structure": {"origin_choice": 2, "cell": {"a": 12.255}, "sites": [["Zr", "16c", 0, 0, 0], ["Zr", "48f", 0.441, 0.125, 0.125], ["Fe", "32e", 0.2064, 0.2064, 0.2064], ["N", "16d", 0.5, 0.5, 0.5]], "relaxed_in": "r²SCAN", "starting_structure": "a calculated one from the Materials Project"}, "values": {"has_imaginary_modes": false, "highest_frequency_cm-1": 507, "optical_frequencies_at_gamma_cm-1": [34, 56, 74, 78, 83, 92, 112, 115, 115, 124, 127, 130, 136, 137, 138, 138, 138, 138, 143, 143, 145, 150, 152, 153, 153, 154, 156, 157, 158, 158, 162, 169, 170, 170, 172, 174, 177, 181, 182, 185, 185, 185, 186, 187, 189, 190, 211, 211, 213, 213, 214, 214, 214, 214, 220, 221, 222, 223, 223, 227, 227, 227, 230, 233, 233, 244, 258, 258, 259, 433, 435, 441, 447, 452, 452, 488, 494, 497, 499, 503, 507], "frequencies_at_zone_boundary_cm-1": {"X": [35, 49, 63, 75, 75, 78, 99, 103, 104, 105, 108, 112, 112, 115, 128, 128, 134, 139, 140, 141, 142, 143, 143, 146, 146, 149, 152, 153, 155, 159, 162, 162, 163, 164, 165, 165, 169, 170, 171, 174, 176, 180, 186, 189, 193, 195, 196, 196, 201, 203, 203, 204, 204, 205, 208, 209, 210, 212, 222, 223, 226, 226, 230, 230, 230, 232, 232, 236, 239, 245, 269, 271, 436, 440, 458, 471, 471, 473, 476, 483, 484, 487, 494, 495], "L": [38, 51, 68, 69, 75, 77, 80, 87, 113, 115, 117, 118, 118, 119, 122, 126, 129, 129, 137, 140, 140, 140, 146, 147, 149, 150, 151, 152, 153, 154, 157, 160, 162, 162, 163, 167, 170, 172, 175, 177, 178, 182, 183, 185, 185, 187, 191, 194, 201, 203, 210, 210, 210, 212, 212, 212, 214, 216, 219, 223, 224, 224, 225, 225, 228, 231, 235, 238, 244, 258, 266, 266, 437, 447, 450, 462, 464, 470, 473, 477, 487, 494, 502, 503]}, "dispersion_cm-1": {"(ζ, 0, 0)": {"ζ = 0": [0, 0, 0, 34, 56, 74, 78, 83, 92, 112, 115, 115, 124, 127, 130, 136, 137, 138, 138, 138, 138, 143, 143, 145, 150, 152, 153, 153, 154, 156, 157, 158, 159, 162, 169, 170, 170, 172, 174, 177, 181, 182, 185, 185, 185, 186, 187, 189, 190, 211, 211, 213, 213, 214, 214, 214, 214, 220, 221, 222, 223, 223, 227, 227, 227, 230, 233, 233, 244, 258, 258, 259, 433, 435, 441, 447, 452, 452, 488, 495, 497, 499, 503, 507], "ζ = 1/2*": [31, 35, 50, 63, 72, 81, 83, 90, 97, 109, 110, 113, 119, 120, 126, 130, 131, 132, 139, 141, 144, 145, 146, 148, 148, 150, 152, 153, 155, 157, 157, 162, 163, 165, 166, 167, 169, 172, 172, 173, 180, 182, 182, 186, 186, 189, 194, 195, 199, 204, 205, 207, 210, 210, 213, 214, 215, 217, 220, 220, 223, 223, 227, 227, 229, 230, 235, 236, 243, 252, 266, 266, 441, 445, 445, 450, 454, 459, 481, 487, 492, 497, 500, 505], "ζ = 1": [37, 37, 76, 76, 84, 84, 101, 101, 105, 105, 109, 109, 111, 111, 127, 127, 138, 138, 140, 140, 143, 143, 146, 146, 149, 149, 153, 153, 158, 158, 161, 161, 162, 162, 164, 164, 169, 169, 173, 173, 179, 179, 187, 187, 193, 193, 195, 195, 200, 200, 204, 204, 206, 206, 209, 209, 213, 213, 222, 222, 227, 227, 227, 227, 232, 232, 235, 235, 241, 241, 271, 271, 448, 448, 458, 458, 468, 468, 472, 472, 484, 484, 503, 503]}, "(ζ, ζ, 0)": {"ζ = 0": [0, 0, 0, 34, 56, 74, 78, 83, 92, 112, 115, 115, 124, 127, 130, 136, 137, 138, 138, 138, 138, 143, 143, 145, 150, 152, 153, 153, 154, 156, 157, 158, 159, 162, 169, 170, 170, 172, 174, 177, 181, 182, 185, 185, 185, 186, 187, 189, 190, 211, 211, 213, 213, 214, 214, 214, 214, 220, 221, 222, 223, 223, 227, 227, 227, 230, 233, 233, 244, 258, 258, 259, 433, 435, 441, 447, 452, 452, 488, 495, 497, 499, 503, 507], "ζ = 1/2*": [40, 57, 67, 67, 68, 79, 84, 96, 100, 103, 113, 117, 121, 123, 125, 126, 129, 131, 136, 138, 141, 147, 148, 148, 150, 153, 154, 155, 156, 156, 157, 161, 164, 165, 166, 166, 168, 171, 172, 176, 179, 179, 181, 182, 182, 192, 197, 199, 200, 201, 202, 204, 207, 211, 211, 214, 216, 217, 219, 219, 225, 225, 225, 229, 230, 230, 235, 238, 243, 254, 265, 269, 434, 452, 452, 455, 460, 465, 468, 491, 492, 494, 496, 500], "ζ = 1": [35, 49, 63, 75, 75, 78, 99, 103, 104, 105, 108, 112, 112, 115, 128, 128, 134, 139, 140, 141, 142, 143, 143, 146, 146, 149, 152, 153, 155, 159, 162, 162, 163, 164, 165, 165, 169, 170, 171, 174, 176, 180, 186, 189, 193, 195, 196, 196, 201, 203, 203, 204, 204, 205, 208, 209, 210, 212, 222, 223, 226, 226, 230, 230, 230, 232, 232, 236, 239, 245, 269, 271, 436, 440, 458, 471, 471, 473, 476, 483, 484, 487, 494, 495]}, "(ζ, ζ, ζ)": {"ζ = 0": [0, 0, 0, 34, 56, 74, 78, 83, 92, 112, 115, 115, 124, 127, 130, 136, 137, 138, 138, 138, 138, 143, 143, 145, 150, 152, 153, 153, 154, 156, 157, 158, 159, 162, 169, 170, 170, 172, 174, 177, 181, 182, 185, 185, 185, 186, 187, 189, 190, 211, 211, 213, 213, 214, 214, 214, 214, 220, 221, 222, 223, 223, 227, 227, 227, 230, 233, 233, 244, 258, 258, 259, 433, 435, 441, 447, 452, 452, 488, 495, 497, 499, 503, 507], "ζ = 1/4*": [32, 36, 46, 57, 72, 73, 80, 87, 92, 111, 113, 114, 121, 127, 127, 129, 130, 132, 139, 139, 142, 143, 145, 147, 152, 152, 153, 154, 155, 155, 157, 162, 162, 163, 165, 168, 170, 171, 175, 175, 175, 182, 182, 186, 188, 190, 192, 195, 195, 201, 205, 207, 213, 214, 216, 217, 217, 219, 220, 221, 221, 222, 225, 226, 229, 232, 234, 236, 242, 260, 262, 262, 433, 444, 444, 452, 452, 459, 483, 492, 494, 495, 501, 504], "ζ = 1/2": [40, 60, 64, 65, 71, 78, 84, 85, 112, 115, 118, 118, 119, 121, 122, 127, 129, 132, 138, 138, 140, 141, 142, 143, 148, 152, 153, 154, 156, 156, 157, 161, 163, 166, 167, 168, 169, 171, 171, 177, 179, 181, 183, 184, 185, 186, 191, 193, 203, 203, 208, 209, 209, 210, 215, 215, 216, 217, 220, 220, 221, 221, 222, 228, 230, 231, 237, 240, 241, 260, 265, 266, 433, 445, 452, 462, 464, 465, 477, 481, 484, 493, 501, 503]}}, "density_of_states": {"bin_width_cm-1": 40, "percent_of_modes": [1, 5, 9, 21, 21, 23, 5, 0, 0, 0, 1, 7, 6]}, "mean_frequency_cm-1": 211, "mean_frequency_by_element_cm-1": {"Zr": 173, "Fe": 162, "N": 462}, "debye_temperature_of_the_mean_frequency_K": 405, "widest_gap_cm-1": 162, "branch_groups": [{"branches": 72, "range_cm-1": [0, 271], "kinetic_energy_percent": {"Zr": 66, "Fe": 33}}, {"branches": 12, "range_cm-1": [433, 507], "kinetic_energy_percent": {"N": 97}}], "zero_point_energy_meV_per_atom": 39.2, "vibrational_free_energy_meV_per_atom": {"50 K": 39, "100 K": 36, "200 K": 21, "298 K": -5, "600 K": -125, "1000 K": -343}, "vibrational_entropy_J_per_K_mol_atoms": {"50 K": 2.3, "100 K": 8.8, "200 K": 20.7, "298 K": 29.3, "600 K": 45.8, "1000 K": 58.3}, "isochoric_heat_capacity_J_per_K_mol_atoms": {"50 K": 5.3, "100 K": 13.6, "200 K": 20.3, "298 K": 22.5, "600 K": 24.3, "1000 K": 24.7}, "isochoric_specific_heat_at_298_K_J_per_g_K": 0.321, "mean_on_site_force_constant_N_per_m": {"Zr": 179, "Fe": 95, "N": 179}, "rms_displacement_along_one_axis_at_298_K_Å": {"Zr": 0.072, "Fe": 0.097, "N": 0.069}, "rms_displacement_along_one_axis_at_0_K_Å": {"Zr": 0.036, "Fe": 0.047, "N": 0.053}}, "ground_state": {"method": "r²SCAN", "program": "dft", "energy_above_hull_meV_per_atom": 55, "magnetic_order": "antiferromagnetic"}, "notes_on_the_results": {"notes": ["The zone's boundary is listed only where a wave doubles the cell. The softest mode there has 53% of its kinetic energy on Zr and 47% on Fe. Zr moves furthest.", "The forces are those of its calculated antiferromagnetic order at 0 K.", "The remaining notes are on the crystal's structure and ground state.", "In its magnetic order, a distortion strains the crystal by up to 0.3% and shifts atoms by up to 0.03 Å, which is averaged out in the structure that is given."]}, "run_times": {"this_property": ["r²SCAN single point, 117 runs (spin-polarised): from 90 s (56 atoms, 64 k-points) to 18 min (112 atoms, 32 k-points) on 16 vCPUs (AMD EPYC), summing to 21 h.", "phonopy, phonon spectrum and thermal properties from given force constants (28 atoms): 3 s on 4 vCPUs (AMD EPYC).", "phonopy, phonon density of states from given force constants (28 atoms): 2 s on 4 vCPUs (AMD EPYC).", "phonopy, phonon dispersion from given force constants (28 atoms): 2 s on 4 vCPUs (AMD EPYC).", "Together these used 339 vCPU-hours."]}}